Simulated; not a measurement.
{"material": "amorphous Ge₃₅Sb₅Te₆₀", "family": "selector and phase-change alloys", "design": {"base": "Te", "second": "Sb", "second_percent": 5, "third": "Ge", "third_percent": 35, "fourth": null, "fourth_percent": 0}, "nominal_atomic_percent": {"Ge": 35.0, "Sb": 5.0, "Te": 60.0}, "method": "A learned potential (a NEP) cooled 6 melts of about 100 atoms (starting temperature 1200 K) at 0.7 to 2.1 K/ps, under 0.3 GPa, and another, PET-MAD, annealed them. r²SCAN+rVV10 then relaxed each glass's atoms and volume at 0 K. The melts were cooled under a load, which was chosen to bring six trial glasses near their measured densities. So fast a quench leaves more disorder than a real glass has, and the composition may really crystallise or unmix. The cells were relaxed in r²SCAN+rVV10 at one k-point, without spin, first by VASP and then more tightly by our DFT code, which moved a cell's atoms by up to 1.02 Å. The density, the neighbours, the spectrum and HSE06's levels are our DFT code's, of the cells as it left them. The moduli, the formation energy and any dielectric constant are VASP's, of the cells as VASP had left them. A cell counts as relaxed if no force is over 0.15 eV/Å. A learned potential proposes how the ions follow a strain or a field, and directions in which it slides are pinned. That can leave one cell's modulus a fifth too high. The moduli are Voigt's averages, an upper bound. Neighbours are counted within 0.4 Å of the sum of their covalent radii but not across four-membered rings, and their means are over the atoms. The mean bond length averages each kind of bond's median. The formation energy is from the elements' crystals and molecules, whose runs had their own cutoff and k-meshes, with no correction. The electrons' responses are plain r²SCAN's. The spectrum is our DFT code's, of independent electrons on a 2×2×2 mesh, with the empty bands raised by HSE06's shift. Tauc's line is fitted where α is 100,000 to 400,000 per cm. The index is at 1550 nm, from that spectrum alone. The index leaves out the defects' absorption, below the Tauc gap or under 0.25 eV in r²SCAN. A nearly gapless cell's index can be a fifth from the others'. The gap between a cell's HSE06 levels is left out where its gap at Γ in r²SCAN+rVV10 is under 0.25 eV, as such a cell may have a lower state with spin. In plain r²SCAN the mean gap of the cells whose HSE06 gaps are given is 0.40 eV at Γ, but 0.18 eV on the spectrum's mesh, so a gap at Γ can overstate a cell's band gap.", "check_against_measurements": {"summary": "Against measurements on chalcogenide films and glasses, this method's mean error, and its root-mean-square error in a change, were: density 3% low and 4% (32 cases, and 1 with no value); Young's modulus 14% low and 20% (32 cases); index 7% high and 11% (18 cases); dielectric constant κ 4% high and 24% (8 cases, and 2 with no value); Tauc gap 22% low and 29% (27 cases). Over amorphous materials of all sorts, they were 1% high and 2% for 50 bond lengths, and 1% high and 13% for 53 coordination numbers. Between like materials the Tauc gap did no better than predicting no change. There were too few cases to judge dielectric constant κ. No formation energy or thermal conductivity was compared. The check didn't have our DFT code's relaxation, spectra and levels, so the errors with those are untested.", "properties": {"density": {"bar": "met", "least_change_taken_as_resolved": "10%"}, "Young's modulus": {"bar": "missed, with an error in a change of 20%, against a bar of 13% and 44% for predicting no change", "least_change_taken_as_resolved": "22%"}, "refractive index": {"bar": "missed, with an error in a change of 11%, against a bar of 3.5% and 22% for predicting no change", "least_change_taken_as_resolved": "13%"}, "mean bond length": {"bar": "missed, with an error in a change of 2.7% among films, against a bar of 2% and 22% for predicting no change", "least_change_taken_as_resolved": "4%"}, "mean coordination number": {"bar": "missed, with an error in a change of 13% (15% among films), against a bar of 10% and 69% for predicting no change", "least_change_taken_as_resolved": "17%"}}, "failed": {"Tauc gap, between like materials": "an error in a change of 29%, against a bar of 9% and 24% for predicting no change"}}, "caution": "Some of these results are doubtful; see the notes after them.", "density_g_per_cm3": {"mean": 5.55, "standard_error": 0.047, "cells": 5}, "youngs_modulus_gpa": null, "refractive_index": {"mean": 4.705, "standard_error": 0.104, "cells": 5}, "tauc_gap_ev": {"mean": 0.43, "standard_error": 0.082, "cells": 5}, "mean_coordination": {"mean": 2.814, "standard_error": 0.02, "cells": 5}, "mean_bond_length_angstrom": {"mean": 2.734, "standard_error": 0.016, "cells": 5}, "formation_energy_ev_per_atom": {"mean": 0.047, "standard_error": 0.002, "cells": 5}, "reuss_lower_bound_on_youngs_modulus_gpa": null, "neighbours": {"Ge": {"Ge": {"number": 0.274, "median_distance_angstrom": 2.567}, "Sb": {"number": 0.023, "median_distance_angstrom": 2.784}, "Te": {"number": 3.206, "median_distance_angstrom": 2.711}}, "Sb": {"Ge": {"number": 0.154, "median_distance_angstrom": 2.784}, "Te": {"number": 3.038, "median_distance_angstrom": 2.899}}, "Te": {"Ge": {"number": 1.87, "median_distance_angstrom": 2.711}, "Sb": {"number": 0.263, "median_distance_angstrom": 2.899}, "Te": {"number": 0.247, "median_distance_angstrom": 2.822}}}, "spectrum": {"note": "Near and below the gap it includes the defect states that so fast a quench leaves. There one cell's transition can dominate, and so coarse a mesh can exaggerate it. Points that those lowest transitions dominate are left out.", "photon_energy_ev": [0.9, 1.4, 1.9, 2.4, 2.9, 3.4], "epsilon_2": [8.9, 12.555, 15.53, 16.576, 16.638, 15.861]}, "each_cells_hse06_gap_between_levels_at_gamma_ev": [0.599, 0.388, null, 0.59, 0.824], "hse06_shift_of_the_spectrum_ev": 0.26, "each_cells_refractive_index": [4.723, 5.077, 4.695, 4.411, 4.653], "notes_on_the_results": {"why_null": "Values of youngs_modulus_gpa and reuss_lower_bound_on_youngs_modulus_gpa that aren't known to be sound are left out.", "remarks": ["4 of the 6 melts showed Bragg peaks at first, and ended amorphous only when cooled again, faster.", "1 of the 6 melts ended with crystallites or stacked layers, and is left out.", "Cell 1 gave no response to a field. As VASP had left it, its gap in r²SCAN is under 0.25 eV, which is too narrow for a finite field.", "Cell 2 gave no response to a field. As VASP had left it, its gap in r²SCAN is under 0.25 eV, which is too narrow for a finite field.", "Cell 2 gave no elastic constants. The learned potential, which proposes the ions' moves, kept sliding into other minima.", "Cell 4 gave no response to a field. As VASP had left it, its gap in r²SCAN is under 0.25 eV on the spectrum's finer mesh, which is too narrow for a finite field, and its response is left out.", "HSE06's highest filled and lowest empty levels at Γ may be a defect's.", "HSE06's shift is how much further apart it puts the six levels on each side of the gap, on average, than r²SCAN does.", "Tauc's line is fitted to the cells' mean r²SCAN spectrum of independent electrons, raised by HSE06's shift, where α is 100,000 to 400,000 cm⁻¹.", "The cells that have a spectrum have a mean density of 5.550 g/cm³.", "These cells' mean spectrum absorbs at the index's wavelength (α is about 70,000 cm⁻¹), so that figure is the real part."]}, "run_times": ["melt and quench on a learned NEP in LAMMPS, and an anneal on PET-MAD-S 1.6, 6 runs (99 to 101 atoms): 731 to 1,443 s each on 4 vCPUs (AMD EPYC, Intel Xeon).", "r²SCAN+rVV10 relaxation in our DFT code, 5 runs (99 to 101 atoms): 85 to 196 s each on 8 vCPUs (AMD EPYC).", "r²SCAN optical spectrum and HSE06 levels in our DFT code, 5 runs (99 to 101 atoms): 130 to 208 s each on 16 vCPUs (AMD EPYC, Intel Xeon)."]}